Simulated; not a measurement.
{"formula": "CsNaTe", "space_group": "P4/nmm", "property": "point defect", "of": {"defect": "interstitial Na"}, "method": {"name": "HSE06 supercell at one k-point, with the atoms held where r²SCAN+rVV10 left them after a search in PBEsol, and corrected for its size", "program": "VASP 6.6.1, with our DFT code for the band gap and the permittivities, and pydefect 0.10.1 for the correction"}, "notes": ["Charges from +1 to −1 were calculated, in a supercell of 48 atoms whose images lie 13.6 Å apart. There, at one mean-value k-point, away from Γ, VASP relaxed six defect structures with PBEsol, and then, with r²SCAN+rVV10, the best at each charge that the defect held. A relaxation stops, often at its first step in the second functional, once it is predicted to gain under 4 meV more in the first or 8 meV in the second, and that gain is counted. One that runs out of steps may have up to 50 meV left. The size correction (after Kumagai and Oba) uses a static permittivity of 7.3 to 7.6 by axis.", "Only its likeliest places were calculated, so a lower one may have been missed. Only the nearest neighbours are listed, so longer bonds may be left out.", "The remaining notes are on the crystal's structure and ground state.", "The gap in r²SCAN+rVV10 is typically 20 to 30% too narrow, by our tests.", "With spin–orbit coupling a gap in r²SCAN+rVV10 is usually too narrow, so it needn't be nearer the real one than the gap without."], "caution": "Some of these results are doubtful; see the notes after them.", "structure": {"origin_choice": 2, "cell": {"a": 5.278, "c": 8.508}, "sites": [["Cs", "2c", 0.25, 0.25, 0.3449], ["Na", "2a", 0.75, 0.25, 0], ["Te", "2c", 0.25, 0.25, 0.7998]], "relaxed_in": "r²SCAN+rVV10", "starting_structure": "a calculated one from the Materials Project"}, "values": {"host_band_gap_eV": 2.9, "stable_charges": [1, 0], "transition_levels": [{"charges": "+1/0", "above_valence_band_eV": 2.84, "below_conduction_band_eV": 0.06, "kind": "shallow donor"}]}, "ground_state": {"method": "r²SCAN+rVV10", "program": "our DFT code", "energy_above_hull_meV_per_atom": 0, "magnetic_order": "none"}, "notes_on_the_results": {"notes": ["VASP then ran HSE06 on two of the defect's structures and on the perfect cell, with the atoms held. Those are the states that were stable in r²SCAN or might become so, and the hybrid hasn't tested any other charge. The valence-band top is the perfect cell's highest level, moved by r²SCAN's step from its k-point to the true top, and the gap of 2.9 eV is HSE06's by our DFT code. These values leave out spin–orbit coupling, which narrows the ground state's gap by 0.25 eV.", "As the Fermi level rises through the gap, the defect's charge goes from +1 to 0. (+1/0) is shallow: no deeper state of its electron was found, and a hydrogen-like model with a calculated band mass of 0.25 free-electron masses binds it by roughly 0.061 eV. No negative state was found to be stable in the gap.", "Counting from the valence-band top, the study from r²SCAN+rVV10's energies, in the same gap, has (+1/0) shallow, about 0.061 eV from the conduction-band bottom by a hydrogen-like model.", "At a charge of +1, it has 4 Te at 3.32 to 3.41 Å and 4 Cs at 3.37 to 3.41 Å.", "In HSE06 some of the charge is in a band at a charge of 0, so that state is left out.", "These further numbers aren't settled. A state at a charge of 0 isn't counted, since some of the charge is in a band. If it is counted, then by HSE06's own states, at +1 and 0, (+1/0) lies 0.05 eV inside the conduction band. The energy of so spread an electron depends on the cell. At its one k-point, the perfect crystal's lowest empty level lies 0.45 eV above the conduction-band bottom, and the electron gains up to 0.07 eV by exchange with itself.", "A shallow level's depth isn't the hybrid's own, since the model takes its mass and permittivity from the study in r²SCAN. HSE06 often makes so wide a gap too narrow, by a few tenths of an eV or, in the widest, by over 2 eV, so levels may lie further from one edge or both than is given, and one just inside the true gap may be missed.", "The remaining notes are on the crystal's structure and ground state.", "Learned potentials relaxed some other structures of this formula and put them higher, and DFT didn't calculate them, so one may still be lower."], "on_the_method": {"known_error": "This sort of defect wasn't checked systematically, but donors' levels deeper than 0.1 eV were 0.3 eV from measured ones on average, and anion vacancies' 0.5 eV."}}, "run_times": {"this_property": ["Our DFT code, r²SCAN single point, 2 runs (6 atoms): 7 s (36 k-points) and 8 s (150 k-points) on 4 vCPUs (AMD EPYC).", "Our DFT code, r²SCAN single point with band energies, 2 runs (6 atoms, 36 k-points): 8 s (bands at 12 k-points) and 12 s (bands at 46 k-points) on 4 vCPUs (AMD EPYC).", "Our DFT code, HSE06 single point with band energies (6 atoms, 75 k-points, bands at 2 k-points): 43 s on 16 vCPUs (Intel Xeon).", "Our DFT code, r²SCAN single point with band energies (6 atoms, 72 k-points, bands at 4 k-points): 13 s on 4 vCPUs (Intel Xeon).", "Our DFT code, r²SCAN DFPT Γ-point phonons, permittivity and Born charges with their ground state (6 atoms, 64 k-points, further k-points of its own for the field's response): 15 s on 16 vCPUs (AMD EPYC).", "pydefect, finite-size charge corrections, 7 runs: 1 to 4 s each on 4 vCPUs, summing to 19 s.", "Its runs, timed or not, include those on the perfect crystal, and the semilocal search for the defect's structures."]}}